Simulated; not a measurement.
{"formula": "MoRu3", "space_group": "P6_3/mmc", "property": "surface energy and work function", "of": {"face": "(1 0 -1 1)", "termination": "MoRu, with 2 Ru at 1.06 Å beneath it as cut"}, "method": {"name": "r²SCAN on a slab", "program": "dft", "known_error": "In our r²SCAN tests, work functions were 0.2 eV too low on average and up to 0.7 (37 faces of 16 crystals), and five elements' mean surface energies within 21% of measurement; compounds' are untested."}, "notes": ["The surface stress is rough: in our test on one face of a metal, it went from 0.8 to 1.9 N/m with the mesh and the thickness.", "The cut breaks 28.6 Mo–Ru (2.68 to 2.73 Å) and 28.6 Ru–Ru (2.68 to 2.73 Å) bonds per nm², for the two new faces together.", "The slab is bare and stoichiometric. A learned potential (PET-OMat) chose its cut and starting positions, from which r²SCAN relaxed it. A reconstruction may have been missed, and no other thickness was tried."], "values": {"surface_energy_J_per_m2": 3.07, "work_function_eV": 4.45, "tensile_surface_stress_averaged_over_directions_N_per_m": 2.8, "outer_atoms_move_out_from_slab_middle_A": {"Ru": -0.19, "Mo": -0.24}}, "structure": {"cell": {"a": 5.462, "c": 4.325}, "sites": [["Mo", "2c", "1/3", "2/3", 0.25], ["Ru", "6h", 0.8333, 0.6666, 0.25]], "relaxed_in": "r²SCAN", "starting_structure": "a calculated one from the Materials Project", "slab": {"atoms": 32, "thickness_A": 12.8, "surface_cell": {"a": 5.46, "b": 6.97, "gamma": 66.9}}}, "ground_state": {"method": "r²SCAN", "program": "dft", "energy_above_hull_meV_per_atom": 0, "magnetic_order": "none"}, "notes_on_the_results": {"notes": ["Another cut of this face gives 3.07 J/m²."]}, "run_times": {"this_property": ["The learned potential PET-OMat, first guess at the structure, which DFT may not use (8 atoms): 7 s on 4 vCPUs (Intel Xeon).", "The learned potential PET-OMat, screening and relaxations of candidate slabs, 3 runs (at most 112 atoms): from 26 s (1 face) to 71 s (12 faces) on 16 vCPUs (Intel Xeon), summing to 2.1 min.", "r²SCAN relaxation in a fixed cell, 2 runs (24 atoms, cell with vacuum): 53 s (63 k-points, 5 steps) and 2.7 min (49 k-points, 7 steps) on 4 vCPUs.", "r²SCAN relaxation in a fixed cell, 2 runs (32 atoms, 49 k-points, cell with vacuum): 40 s (6 steps) and 48 s (7 steps) on 16 vCPUs (AMD EPYC).", "r²SCAN single point, 5 runs: from 7 s (8 atoms, 1,500 k-points) to 2.1 min (24 atoms, 130 k-points, cell with vacuum) on 4 vCPUs, summing to 4.3 min.", "r²SCAN single point, 2 runs (32 atoms, 100 k-points, cell with vacuum): 35 to 49 s each on 16 vCPUs (AMD EPYC).", "Together these used 1.9 vCPU-hours.", "These runs were for 4 cuts of its faces together."]}}